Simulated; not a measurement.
{"formula": "Cs3Ca2Br4Cl3", "space_group": "Immm", "property": "refractive index and optical absorption", "method": {"name": "r²SCAN+rVV10 by independent particles, moved to HSE06's gap, without excitons, local fields, phonons or spin–orbit coupling", "program": "dft", "known_error": "In our tests on 54 crystals with direct gaps over 1.2 eV, it missed the refractive index measured below the gap by 3% on average, while Abbe numbers were about a quarter too high, and absorption near the edge was often only half the measured."}, "notes": ["The onsets rest on HSE06's gap, which is too narrow in such halides, and leave out excitons, which lower a real edge and so take back part of that error. In our tests on five, that gap lay from 1.5 eV under the measured edge of absorption to 0.3 above it.", "The remaining notes are on the crystal's structure and ground state.", "The gap of a halide in r²SCAN+rVV10 is typically 25 to 35% too narrow, by our tests."], "caution": "Some of these results are doubtful; see the notes after them.", "structure": {"cell": {"a": 5.362, "b": 5.638, "c": 28.581}, "sites": [["Cs", "2a", 0, 0, 0], ["Cs", "4i", 0, 0, 0.1807], ["Ca", "4i", 0, 0, 0.4053], ["Br", "4i", 0, 0, 0.3052], ["Br", "4j", 0.5, 0, 0.0915], ["Cl", "2c", 0.5, 0.5, 0], ["Cl", "4j", 0.5, 0, 0.407]], "relaxed_in": "r²SCAN+rVV10", "starting_structure": "a calculated one from the Alexandria database"}, "values": {"refractive_index_at_long_wavelengths": 1.68, "electronic_permittivity": 2.82, "refractive_index_at_589_nm": 1.7, "refractive_index_at_589_nm_by_polarisation": {"along a": 1.7, "along b": 1.71, "along c": 1.71}, "birefringence_at_long_wavelengths": 0.01, "birefringence_at_589_nm": 0.011, "abbe_number": 40, "onset_of_direct_absorption_at_1_per_μm_eV": 6.09, "onset_above_band_gap_eV": 0.12, "onset_of_direct_absorption_at_10_per_μm_eV": 6.57, "direct_absorption_at_589_nm_per_μm": 0, "efficiency_of_an_ideal_solar_cell_0.5_μm_thick_by_direct_absorption_percent": 0.0}, "ground_state": {"method": "r²SCAN+rVV10", "program": "dft", "energy_above_hull_meV_per_atom": 8, "magnetic_order": "none"}, "notes_on_the_results": {"notes": ["Every transition is moved up by 0.63 eV, which makes the least direct gap 6.06 eV, as in HSE06. The band gap in HSE06 is 5.97 eV, and without phonons nothing is absorbed between the two.", "The transition across r²SCAN+rVV10's least direct gap, at Γ, is allowed: its Kane energy 2|p|²/m is 4.12 eV, as a mean over polarisations (5.4 along a, 6.9 along b and 0.00 along c). That is summed over the 2 transitions within about 0.03 eV of the lowest. Another strong transition lies only 0.08 eV higher, and isn't counted.", "The polarisations' onsets lie close together: their spread, from where one reaches 1 per μm to where all do, is 0.07 eV.", "Up to 13 eV, the mean ε₂, smoothed by 0.1 eV, has peaks of 3.9 at 8.6 eV and 3.6 at 9.8 eV.", "Spin–orbit coupling, which is left out, narrows the band gap by 0.07 eV, and may move the onsets by as much."]}, "run_times": {"this_property": ["HSE06 single point with band energies (12 atoms, 25 k-points, bands at 5 k-points): 25 s on 16 vCPUs (Intel Xeon).", "r²SCAN+rVV10 single point with independent-particle optics (12 atoms, 48 k-points, 24-point k-mesh for the optics, 132 bands, k·p interpolation between the k-points): 51 s on 4 vCPUs (AMD EPYC).", "r²SCAN+rVV10 single point with independent-particle optics (12 atoms, 48 k-points, 1 k-point for the optics, 50 empty bands): 29 s on 4 vCPUs (AMD EPYC).", "Together these used 12 vCPU-minutes."]}}